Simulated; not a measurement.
{"material": "amorphous SiO₂/largely crystalline HfO₂ with an oxide layer of 75% Nb and 25% Ba", "family": "dipole layers between amorphous silica and largely crystalline hafnia", "design": {"dopant": "Nb", "codopant": "Ba", "share": 25}, "added_cations_1e14_per_cm2": {"Ba": 1.81, "Nb": 5.44}, "method": "Learned potentials made this structure. NEP89 quenched the two films, and PET-MAD relaxed them, and then, with every mass set to 25 u, melted the middle of the stack at 5000 K, held it at 3200 K for 4.5 ps, cooled it to 1400 K in 9 ps and then to 100 K, and relaxed it. r²SCAN at 500 eV (PAW, Γ point, dipole correction) then relaxed it for up to 12 steps, towards 0.12 eV/Å. Atoms tagged 0 stayed where the potentials put them, and those tagged 2 moved as one body. The undoped stacks' and crystalline oxides' values were calculated beforehand in the DFT code, with the same PAW files. A threshold shift is the vacuum step of a blank, which is the same stack with a layer of HfO₂, less this stack's.", "check_against_measurements": "This method missed its check: for six elements, differences between mean shifts were 0.32 V off, where 0.25 was allowed and predicting no change gives 0.44. That supports a large change's direction, and not its size. The other quantities are unchecked. No measured shift was compared for Ba. No measured shift was compared for Nb.", "limits": "There is no silicon channel, gate metal or fixed charge, and the layer was put at the interface by hand. The potentials have no explicit long-range electrostatics. PET-MAD's energies favour large dipoles more than r²SCAN's do, so it probably exaggerates differences between layers. The slab's free faces can set its gap. The melt's height is fixed by an assumed volume for each oxide, which the added thickness mostly repeats.", "note": "This is one small glass. Its step scatters from glass to glass by 0.6 to 1.2 V, depending on the layer, so only the mean of many is a prediction. A state's shares are as the DFT code divides it among the atoms, and another division would give other shares.", "zero_of_the_shifts": "The blank only adds HfO₂ to HfO₂, which should shift nothing, yet its vacuum step lies 0.26 ± 0.05 V from that of the stack with no layer, for an unknown cause. So the zero of these shifts is unsure by about that much, and those from the blank were mostly more negative than the measured ones.", "threshold_shift_of_all_cells_V": {"mean": -0.672, "standard_error": 0.066, "cells": 127, "mean_from_the_stack_with_no_layer": -0.406}, "r2SCAN": {"vacuum_step_hafnia_less_silica_eV": -0.666, "slab_gap_eV": 2.993, "highest_filled_state_shares": {"O": 0.95, "Si": 0.0, "Hf": 0.05, "Nb": 0.0, "Ba": 0.0}, "lowest_empty_state_shares": {"O": 0.32, "Si": 0.01, "Hf": 0.01, "Nb": 0.65, "Ba": 0.0}, "threshold_shift_V": -0.722, "largest_force_left_eV_per_angstrom": 0.394, "dopants": {"Ba": {"effective_coordination_number": 4.55, "oxygen_bond_angstrom": 2.674, "share_of_its_oxygens_on_Si": 0.5, "share_of_its_oxygens_on_Hf": 0.4}, "Nb": {"effective_coordination_number": 5.13, "oxygen_bond_angstrom": 1.942, "share_of_its_oxygens_on_Si": 0.27, "share_of_its_oxygens_on_Hf": 0.41}}, "Si_O_Si_bridges": 44, "oxygens_on_one_Si": 8, "O_O_bonds": 0}, "structure_from_the_learned_potentials": {"cell_angstrom": [10.5, 10.5, 30.0], "elements": "O O O Si O O Si Si O O O O O O Si O O Si Si O O O Si O O Si Si Si Si O O O Si Si O O O O O O O O O Si O Si O O O O O O Si Si Si O Si O Si O Si O O Si O Si Si O O O O O O O Hf O O O Hf O O O Hf O O O O Hf Hf Hf O Hf Hf Hf O Hf Hf O Hf O Hf Hf O O O Hf Hf O O O O O Hf O O O Hf O O O Hf Hf O Hf O Hf Hf O O O O O O O O O Hf O O O O O O O Nb Nb O O Nb O O O Nb O O O O O O O Nb O O O Nb O Ba O Ba", "tags": "0010101110110011100001100000111101010111100011001100110001111111000011002121222112111212221121211121112122122111121222122221211111122211222212121111111111111111111111111", "positions_angstrom": [[1.993, 1.491, 9.02], [4.124, 2.274, 7.623], [0.945, 0.062, 14.899], [9.264, 4.665, 6.098], [0.747, 8.113, 10.361], [5.684, 2.677, 5.591], [4.776, 10.384, 9.629], [3.97, 4.6, 12.421], [8.097, 0.794, 10.401], [8.797, 4.752, 7.653], [7.191, 8.172, 12.526], [1.041, 5.649, 9.677], [2.145, 7.383, 8.083], [10.11, 0.345, 8.775], [6.372, 5.534, 10.691], [10.147, 9.474, 12.507], [3.01, 3.704, 9.906], [0.971, 0.713, 8.012], [4.201, 2.12, 6.017], [4.209, 0.537, 5.655], [8.827, 8.846, 6.108], [4.153, 5.066, 13.923], [8.71, 10.257, 9.355], [0.707, 1.694, 6.729], [6.186, 9.282, 6.087], [2.077, 8.446, 6.85], [9.853, 7.606, 6.418], [4.667, 9.713, 6.476], [5.209, 1.908, 11.603], [4.662, 8.381, 12.246], [8.861, 8.899, 10.224], [6.713, 4.753, 9.315], [0.854, 7.152, 9.047], [0.333, 2.648, 12.529], [7.365, 2.613, 7.722], [7.391, 5.374, 11.975], [4.688, 10.034, 8.064], [3.466, 9.953, 10.538], [6.586, 6.654, 18.748], [2.761, 9.829, 13.25], [4.943, 0.541, 12.462], [10.065, 7.369, 8.044], [2.804, 2.816, 5.444], [7.881, 3.848, 8.64], [4.965, 1.48, 10.03], [8.202, 2.216, 11.106], [1.689, 9.894, 7.455], [1.978, 3.761, 7.721], [0.684, 3.551, 11.246], [6.241, 7.097, 10.316], [3.549, 8.567, 6.175], [7.71, 10.076, 8.111], [3.898, 9.827, 12.107], [1.785, 4.56, 10.614], [2.926, 2.761, 8.59], [8.186, 3.61, 5.425], [1.425, 3.113, 6.336], [6.001, 9.586, 10.355], [9.93, 8.338, 11.307], [9.297, 2.171, 12.29], [6.1, 8.313, 11.366], [6.517, 6.482, 14.704], [6.726, 2.481, 11.763], [2.136, 0.73, 13.984], [9.304, 6.249, 5.682], [7.235, 2.443, 6.1], [7.643, 9.903, 6.501], [7.726, 0.898, 5.809], [8.64, 3.266, 9.95], [2.514, 5.176, 11.928], [0.268, 4.088, 5.765], [0.856, 7.983, 5.866], [8.276, 4.887, 24.522], [9.37, 8.594, 20.719], [1.731, 3.134, 24.146], [8.12, 2.997, 15.675], [8.273, 1.387, 24.518], [0.26, 10.135, 22.761], [9.646, 8.384, 23.048], [6.829, 1.386, 20.727], [10.263, 2.155, 16.716], [0.258, 3.136, 22.759], [5.278, 8.411, 19.192], [4.143, 1.39, 20.883], [1.599, 4.869, 20.736], [2.983, 10.142, 22.563], [4.124, 8.396, 20.897], [1.732, 10.135, 24.148], [1.732, 6.633, 24.142], [6.983, 6.634, 24.15], [10.275, 8.27, 17.137], [2.748, 3.127, 20.412], [4.398, 8.387, 23.045], [2.637, 10.151, 20.423], [3.026, 8.387, 24.514], [7.921, 10.175, 20.412], [7.921, 6.642, 20.44], [6.822, 8.353, 20.656], [6.979, 3.134, 24.147], [8.212, 6.417, 16.792], [7.952, 3.169, 20.442], [0.149, 4.883, 19.304], [0.583, 1.386, 24.574], [6.478, 10.088, 18.978], [3.026, 4.884, 24.513], [9.646, 1.385, 23.047], [0.128, 1.548, 19.176], [5.835, 8.388, 24.575], [5.508, 3.134, 22.757], [1.603, 1.426, 20.651], [8.868, 0.478, 18.423], [9.528, 7.019, 12.126], [5.403, 1.364, 19.238], [2.985, 6.636, 22.559], [4.105, 6.595, 19.003], [5.51, 6.636, 22.76], [4.393, 1.384, 23.047], [0.585, 4.888, 24.572], [9.301, 3.264, 18.954], [8.234, 10.135, 22.564], [6.981, 10.135, 24.147], [9.644, 4.885, 23.047], [8.276, 8.385, 24.52], [5.33, 4.812, 19.184], [0.585, 8.382, 24.573], [2.751, 6.6, 20.447], [0.216, 8.233, 19.186], [4.129, 4.819, 20.884], [9.379, 6.574, 19.095], [4.087, 3.081, 18.875], [6.5, 1.233, 16.927], [8.233, 6.635, 22.564], [0.26, 6.634, 22.753], [5.834, 4.885, 24.572], [9.394, 1.355, 20.841], [0.709, 7.798, 14.752], [4.397, 4.885, 23.043], [5.832, 1.384, 24.573], [2.979, 3.13, 22.56], [3.025, 1.386, 24.523], [6.825, 4.93, 20.632], [8.23, 3.138, 22.563], [1.363, 6.569, 18.872], [5.512, 10.136, 22.754], [9.854, 6.843, 16.07], [10.121, 9.333, 14.379], [6.55, 3.106, 18.935], [1.637, 8.347, 20.655], [8.031, 6.533, 13.357], [5.359, 5.03, 17.015], [0.972, 10.16, 18.981], [1.399, 1.452, 12.701], [6.319, 6.564, 16.638], [3.16, 1.545, 14.814], [9.151, 5.442, 14.481], [0.318, 3.358, 14.009], [8.741, 7.976, 14.76], [4.95, 5.14, 11.265], [3.978, 10.141, 18.933], [5.255, 8.048, 16.916], [9.879, 3.613, 15.62], [0.082, 5.082, 16.696], [9.374, 4.853, 20.95], [8.782, 0.018, 15.357], [8.294, 1.184, 16.723], [4.215, 2.966, 12.317], [5.071, 2.947, 15.342], [1.321, 3.193, 18.875], [3.474, 7.374, 14.641]]}, "structure_after_r2SCAN": {"cell_angstrom": [10.5, 10.5, 30.0], "elements": "O O O Si O O Si Si O O O O O O Si O O Si Si O O O Si O O Si Si Si Si O O O Si Si O O O O O O O O O Si O Si O O O O O O Si Si Si O Si O Si O Si O O Si O Si Si O O O O O O O Hf O O O Hf O O O Hf O O O O Hf Hf Hf O Hf Hf Hf O Hf Hf O Hf O Hf Hf O O O Hf Hf O O O O O Hf O O O Hf O O O Hf Hf O Hf O Hf Hf O O O O O O O O O Hf O O O O O O O Nb Nb O O Nb O O O Nb O O O O O O O Nb O O O Nb O Ba O Ba", "tags": "0010101110110011100001100000111101010111100011001100110001111111000011002121222112111212221121211121112122122111121222122221211111122211222212121111111111111111111111111", "positions_angstrom": [[1.993, 1.491, 9.02], [4.124, 2.274, 7.623], [1.021, -0.071, 14.836], [9.264, 4.665, 6.098], [0.833, 8.17, 10.308], [5.684, 2.677, 5.591], [4.828, 10.406, 9.62], [3.941, 4.668, 12.346], [8.107, 0.832, 10.379], [8.797, 4.752, 7.653], [7.395, 8.158, 12.312], [1.005, 5.638, 9.633], [2.145, 7.383, 8.083], [10.11, 0.345, 8.775], [6.352, 5.567, 10.562], [10.219, 9.385, 12.554], [3.09, 3.753, 9.848], [0.971, 0.713, 8.012], [4.201, 2.12, 6.017], [4.209, 0.537, 5.655], [8.827, 8.846, 6.108], [4.029, 5.126, 13.854], [8.712, 10.274, 9.353], [0.707, 1.694, 6.729], [6.186, 9.282, 6.087], [2.077, 8.446, 6.85], [9.853, 7.606, 6.418], [4.667, 9.713, 6.476], [5.238, 1.95, 11.581], [4.831, 8.404, 12.214], [8.93, 8.932, 10.21], [6.639, 4.72, 9.216], [0.854, 7.152, 9.047], [0.43, 2.569, 12.365], [7.365, 2.613, 7.722], [7.5, 5.348, 11.706], [4.688, 10.034, 8.064], [3.552, 9.949, 10.548], [6.764, 6.961, 18.145], [2.873, 9.776, 13.232], [4.997, 0.592, 12.45], [10.065, 7.369, 8.044], [2.804, 2.816, 5.444], [7.881, 3.848, 8.64], [4.996, 1.508, 10.01], [8.222, 2.244, 11.099], [1.689, 9.894, 7.455], [1.978, 3.761, 7.721], [0.772, 3.411, 11.043], [6.252, 7.128, 10.178], [3.549, 8.567, 6.175], [7.71, 10.076, 8.111], [4.024, 9.816, 12.108], [1.799, 4.546, 10.519], [2.926, 2.761, 8.59], [8.186, 3.61, 5.425], [1.425, 3.113, 6.336], [6.088, 9.63, 10.298], [10.029, 8.381, 11.274], [9.35, 2.2, 12.248], [6.206, 8.327, 11.266], [6.548, 6.36, 14.17], [6.752, 2.521, 11.754], [2.152, 0.654, 13.897], [9.304, 6.249, 5.682], [7.235, 2.443, 6.1], [7.643, 9.903, 6.501], [7.726, 0.898, 5.809], [8.648, 3.306, 9.946], [2.476, 5.185, 11.834], [0.268, 4.088, 5.765], [0.856, 7.983, 5.866], [8.462, 5.219, 23.869], [9.55, 8.818, 20.035], [1.918, 3.466, 23.493], [8.273, 3.052, 15.171], [8.46, 1.72, 23.864], [0.446, 10.468, 22.107], [9.832, 8.717, 22.394], [7.017, 1.71, 20.085], [10.354, 2.251, 16.317], [0.444, 3.469, 22.106], [5.483, 8.704, 18.554], [4.311, 1.705, 20.234], [1.808, 5.204, 20.067], [3.169, 10.474, 21.91], [4.3, 8.743, 20.245], [1.918, 10.467, 23.495], [1.918, 6.966, 23.488], [7.169, 6.967, 23.496], [10.063, 8.727, 16.585], [2.937, 3.424, 19.768], [4.584, 8.719, 22.391], [2.856, 10.476, 19.77], [3.212, 8.719, 23.861], [8.093, 10.483, 19.802], [8.137, 6.952, 19.756], [7.022, 8.622, 20.044], [7.165, 3.466, 23.493], [8.163, 5.899, 16.353], [8.12, 3.491, 19.816], [0.376, 5.153, 18.636], [0.77, 1.718, 23.921], [6.648, 10.367, 18.418], [3.213, 5.216, 23.859], [9.832, 1.717, 22.394], [0.306, 1.83, 18.541], [6.021, 8.721, 23.921], [5.694, 3.466, 22.103], [1.784, 1.726, 20.007], [9.027, 0.679, 17.939], [9.695, 6.958, 11.938], [5.601, 1.659, 18.597], [3.171, 6.969, 21.905], [4.26, 6.925, 18.396], [5.697, 6.969, 22.107], [4.58, 1.716, 22.393], [0.771, 5.22, 23.919], [9.489, 3.562, 18.379], [8.42, 10.468, 21.91], [7.168, 10.467, 23.493], [9.83, 5.218, 22.394], [8.463, 8.717, 23.867], [5.508, 5.132, 18.604], [0.772, 8.715, 23.92], [2.905, 6.956, 19.815], [0.403, 8.635, 18.531], [4.31, 5.128, 20.246], [9.541, 6.867, 18.165], [4.266, 3.38, 18.214], [6.566, 1.451, 16.517], [8.419, 6.967, 21.911], [0.447, 6.967, 22.099], [6.02, 5.217, 23.918], [9.581, 1.672, 20.228], [0.639, 7.588, 14.697], [4.583, 5.217, 22.389], [6.018, 1.717, 23.92], [3.166, 3.463, 21.906], [3.211, 1.719, 23.869], [7.021, 5.27, 20.025], [8.416, 3.471, 21.909], [1.518, 6.952, 18.186], [5.699, 10.468, 22.1], [9.74, 6.854, 16.069], [10.131, 9.238, 14.459], [6.728, 3.452, 18.314], [1.804, 8.696, 20.021], [8.178, 6.48, 13.072], [5.293, 5.398, 16.48], [1.218, 10.473, 18.282], [1.394, 1.3, 12.58], [6.46, 6.733, 16.038], [3.096, 1.578, 14.706], [9.328, 5.439, 14.217], [0.57, 3.422, 13.756], [8.622, 7.868, 14.702], [4.96, 5.253, 11.252], [4.169, 10.461, 18.26], [5.509, 8.311, 16.323], [10.0, 3.782, 15.241], [0.283, 5.175, 16.398], [9.571, 5.294, 20.256], [8.729, 0.059, 14.982], [8.363, 1.354, 16.239], [4.241, 3.036, 12.251], [4.932, 3.076, 15.188], [1.517, 3.481, 18.249], [3.267, 7.347, 14.741]]}, "run_times": ["melt and quench of 2 cells with the learned potential PET-MAD, 64 runs (169 atoms): 2,236 to 5,344 s each on 4 vCPUs (AMD EPYC, Intel Xeon).", "r²SCAN relaxation, 127 runs (169 atoms): 127 to 1,087 s each on 16 vCPUs (AMD EPYC, Intel Xeon).", "HSE06 single point, 4 runs (169 atoms): 777 to 958 s each on 16 vCPUs (Intel Xeon)."]}